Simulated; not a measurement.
{"material": "amorphous SiO₂/largely crystalline HfO₂ with an oxide layer of 75% Sc and 25% Ti", "family": "dipole layers between amorphous silica and largely crystalline hafnia", "design": {"dopant": "Ti", "codopant": "Sc", "share": 75}, "added_cations_1e14_per_cm2": {"Sc": 5.44, "Ti": 1.81}, "method": "Learned potentials made this structure. NEP89 quenched the two films, and PET-MAD relaxed them, and then, with every mass set to 25 u, melted the middle of the stack at 5000 K, held it at 3200 K for 4.5 ps, cooled it to 1400 K in 9 ps and then to 100 K, and relaxed it. r²SCAN at 500 eV (PAW, Γ point, dipole correction) then relaxed it for up to 12 steps, towards 0.12 eV/Å. Atoms tagged 0 stayed where the potentials put them, and those tagged 2 moved as one body. The undoped stacks' and crystalline oxides' values were calculated beforehand in the DFT code, with the same PAW files. A threshold shift is the vacuum step of a blank, which is the same stack with a layer of HfO₂, less this stack's.", "check_against_measurements": "This method missed its check: for six elements, differences between mean shifts were 0.32 V off, where 0.25 was allowed and predicting no change gives 0.44. That supports a large change's direction, and not its size. The other quantities are unchecked. Measured with Sc alone, in other stacks: −0.05 V for a whole film of its oxide, with fixed charge taken out (Adachi et al., ECS Transactions 11(4), 157, 2007). Measured with Ti alone, in other stacks: about +0.25 V for 1 nm of its oxide (Maeng et al., Applied Physics Letters 96, 082905, 2010).", "limits": "There is no silicon channel, gate metal or fixed charge, and the layer was put at the interface by hand. The potentials have no explicit long-range electrostatics. PET-MAD's energies favour large dipoles more than r²SCAN's do, so it probably exaggerates differences between layers. The slab's free faces can set its gap. The melt's height is fixed by an assumed volume for each oxide, which the added thickness mostly repeats.", "note": "This is one small glass. Its step scatters from glass to glass by 0.6 to 1.2 V, depending on the layer, so only the mean of many is a prediction. A state's shares are as the DFT code divides it among the atoms, and another division would give other shares.", "zero_of_the_shifts": "The blank only adds HfO₂ to HfO₂, which should shift nothing, yet its vacuum step lies 0.26 ± 0.05 V from that of the stack with no layer, for an unknown cause. So the zero of these shifts is unsure by about that much, and those from the blank were mostly more negative than the measured ones. This layer's mean shift is negative from the blank and positive from the stack with no layer, so the calculation doesn't show which way it moves a threshold.", "threshold_shift_of_all_cells_V": {"mean": -0.134, "standard_error": 0.06, "cells": 128, "mean_from_the_stack_with_no_layer": 0.131}, "r2SCAN": {"vacuum_step_hafnia_less_silica_eV": -1.198, "slab_gap_eV": 3.429, "highest_filled_state_shares": {"O": 0.96, "Si": 0.0, "Hf": 0.04, "Sc": 0.0, "Ti": 0.0}, "lowest_empty_state_shares": {"O": 0.23, "Si": 0.0, "Hf": 0.11, "Sc": 0.01, "Ti": 0.64}, "threshold_shift_V": -0.708, "largest_force_left_eV_per_angstrom": 0.096, "dopants": {"Sc": {"effective_coordination_number": 4.78, "oxygen_bond_angstrom": 2.065, "share_of_its_oxygens_on_Si": 0.39, "share_of_its_oxygens_on_Hf": 0.75}, "Ti": {"effective_coordination_number": 3.94, "oxygen_bond_angstrom": 1.816, "share_of_its_oxygens_on_Si": 0.5, "share_of_its_oxygens_on_Hf": 0.5}}, "Si_O_Si_bridges": 40, "oxygens_on_one_Si": 16, "O_O_bonds": 0}, "structure_from_the_learned_potentials": {"cell_angstrom": [10.5, 10.5, 29.0], "elements": "O O O O O Si O Si O O O O Si O Si O Si O Si O O O O Si O Si Si Si O Si O O O Si O Si Si O Si Si O O Si O O Si O Si O O O O O O O Si Si O O O O Si O O O O O O Si O O Si O Hf O O O O Hf Hf O O Hf O O Hf O O Hf O Hf O O O O O Hf O Hf O O O O O O O Hf O O O Hf Hf Hf O O Hf O Hf Hf O O O Hf Hf Hf O O O O O O Hf Hf Hf O O Hf O O O O O O Hf O Sc Sc O Sc O O O Sc Sc O O Ti O O O O Ti O Sc O", "tags": "000101110101011001100000000101101110000000101101110011000101111110111101122221211211221121212222121122221221211221121212221111222112111211111212111111111111111111111", "positions_angstrom": [[1.98, 3.914, 8.13], [7.871, 2.614, 8.248], [5.545, 5.747, 6.752], [6.098, 8.71, 12.586], [4.013, 0.08, 6.172], [10.489, 1.801, 11.637], [3.208, 3.876, 10.689], [1.838, 4.357, 11.435], [9.98, 6.447, 5.37], [8.244, 6.678, 11.33], [4.756, 4.007, 8.52], [3.037, 10.17, 10.825], [0.583, 4.335, 8.86], [6.869, 9.587, 10.217], [4.802, 7.801, 12.106], [0.914, 9.46, 9.11], [7.845, 2.907, 6.633], [0.821, 3.181, 11.956], [1.935, 0.106, 9.714], [8.814, 4.104, 6.112], [8.344, 1.584, 5.798], [6.611, 7.559, 8.429], [1.002, 4.284, 5.717], [5.262, 9.753, 6.788], [1.362, 9.98, 6.596], [8.335, 0.04, 6.32], [10.143, 5.045, 6.211], [8.967, 7.511, 12.532], [5.351, 8.254, 6.165], [3.756, 5.264, 13.505], [6.298, 5.2, 15.212], [2.798, 0.661, 8.424], [2.316, 5.291, 12.69], [7.208, 9.704, 11.787], [0.015, 7.496, 12.911], [9.176, 7.733, 6.009], [5.084, 4.227, 6.95], [10.095, 8.07, 7.306], [2.203, 3.553, 6.542], [0.196, 9.522, 7.661], [6.27, 3.27, 6.382], [4.989, 9.603, 8.375], [3.148, 10.12, 12.442], [9.394, 0.018, 7.575], [9.01, 1.865, 10.885], [4.738, 3.882, 10.116], [2.123, 1.965, 6.237], [0.737, 0.614, 14.235], [8.627, 9.084, 12.198], [3.588, 5.687, 15.102], [6.756, 10.362, 6.659], [8.835, 9.25, 5.391], [5.655, 5.152, 10.638], [6.926, 0.568, 12.602], [10.26, 2.956, 9.033], [2.582, 0.539, 6.824], [6.294, 7.138, 6.882], [3.549, 8.58, 12.753], [7.734, 7.048, 6.201], [4.895, 7.87, 10.485], [8.256, 4.228, 10.181], [7.095, 3.93, 14.529], [4.395, 3.817, 13.293], [0.398, 9.9, 15.32], [0.967, 1.043, 10.595], [10.331, 5.324, 7.813], [5.479, 2.576, 10.694], [0.946, 5.074, 10.26], [8.756, 2.822, 9.581], [8.244, 3.555, 15.643], [3.7, 4.014, 6.134], [5.831, 8.639, 9.383], [5.872, 3.444, 17.416], [1.778, 7.358, 22.102], [5.275, 0.675, 23.63], [0.027, 0.989, 21.803], [5.274, 3.482, 23.567], [1.829, 7.215, 20.001], [8.778, 2.108, 22.097], [6.747, 3.075, 19.453], [8.327, 0.575, 16.045], [1.775, 0.676, 23.625], [4.809, 5.066, 16.828], [0.497, 5.79, 18.138], [5.279, 8.735, 23.576], [5.278, 7.359, 22.106], [3.504, 6.224, 18.025], [3.044, 0.944, 17.458], [3.528, 10.024, 23.201], [1.785, 7.807, 16.003], [0.029, 10.026, 23.199], [1.315, 1.864, 15.054], [3.527, 0.99, 21.809], [8.778, 5.923, 23.627], [5.272, 5.922, 23.629], [7.031, 8.767, 21.624], [3.521, 0.832, 19.399], [0.027, 6.242, 21.807], [6.916, 1.872, 16.453], [5.115, 9.947, 19.153], [1.776, 5.922, 23.623], [3.527, 6.242, 21.807], [1.774, 3.482, 23.562], [7.026, 6.243, 21.814], [5.501, 0.448, 16.062], [3.52, 3.512, 21.612], [0.024, 4.771, 23.192], [8.237, 6.016, 17.298], [0.027, 8.762, 21.621], [4.787, 6.372, 12.822], [1.868, 9.588, 17.169], [3.523, 4.772, 23.193], [5.276, 2.108, 22.1], [8.874, 7.18, 19.904], [0.271, 5.608, 15.536], [7.028, 10.025, 23.205], [5.862, 6.941, 17.204], [1.776, 2.107, 22.094], [7.124, 6.763, 18.931], [1.78, 8.733, 23.571], [8.776, 3.484, 23.566], [0.022, 3.513, 21.609], [1.969, 5.895, 16.615], [5.581, 9.258, 17.16], [10.356, 1.661, 19.272], [7.008, 1.295, 18.372], [7.025, 3.516, 21.614], [7.027, 0.993, 21.816], [8.779, 8.734, 23.579], [2.424, 9.642, 19.212], [5.115, 2.09, 20.016], [7.025, 4.773, 23.198], [7.396, 7.027, 15.656], [3.612, 7.924, 19.3], [5.422, 7.406, 19.956], [8.782, 0.676, 23.626], [9.248, 9.828, 17.232], [1.783, 1.836, 19.906], [6.201, 8.621, 15.289], [10.48, 3.082, 17.807], [2.931, 4.018, 16.86], [3.536, 8.766, 21.62], [8.65, 2.49, 19.995], [8.778, 7.362, 22.107], [1.839, 10.407, 13.275], [0.11, 7.686, 14.858], [5.427, 2.296, 12.598], [8.227, 6.892, 13.866], [9.607, 4.651, 16.838], [7.36, 4.153, 12.948], [0.456, 0.588, 17.598], [0.285, 8.522, 18.066], [5.881, 10.253, 14.166], [7.181, 10.233, 19.759], [9.126, 10.48, 19.255], [4.332, 0.571, 13.054], [7.308, 5.131, 11.354], [3.728, 8.688, 17.325], [6.562, 4.993, 19.31], [7.39, 8.927, 18.128], [10.176, 1.111, 13.082], [0.154, 7.152, 19.262], [6.282, 2.491, 14.555], [1.741, 2.39, 16.846], [8.999, 8.223, 15.991]]}, "structure_after_r2SCAN": {"cell_angstrom": [10.5, 10.5, 29.0], "elements": "O O O O O Si O Si O O O O Si O Si O Si O Si O O O O Si O Si Si Si O Si O O O Si O Si Si O Si Si O O Si O O Si O Si O O O O O O O Si Si O O O O Si O O O O O O Si O O Si O Hf O O O O Hf Hf O O Hf O O Hf O O Hf O Hf O O O O O Hf O Hf O O O O O O O Hf O O O Hf Hf Hf O O Hf O Hf Hf O O O Hf Hf Hf O O O O O O Hf Hf Hf O O Hf O O O O O O Hf O Sc Sc O Sc O O O Sc Sc O O Ti O O O O Ti O Sc O", "tags": "000101110101011001100000000101101110000000101101110011000101111110111101122221211211221121212222121122221221211221121212221111222112111211111212111111111111111111111", "positions_angstrom": [[1.98, 3.914, 8.13], [7.871, 2.614, 8.248], [5.545, 5.747, 6.752], [6.095, 8.696, 12.543], [4.013, 0.08, 6.172], [10.48, 1.781, 11.603], [3.159, 3.784, 10.676], [1.817, 4.327, 11.429], [9.98, 6.447, 5.37], [8.101, 6.683, 11.273], [4.756, 4.007, 8.52], [3.026, 10.116, 10.819], [0.583, 4.335, 8.86], [6.871, 9.577, 10.169], [4.824, 7.742, 12.086], [0.914, 9.46, 9.11], [7.845, 2.907, 6.633], [0.782, 3.17, 11.964], [1.943, 0.093, 9.711], [8.814, 4.104, 6.112], [8.344, 1.584, 5.798], [6.611, 7.559, 8.429], [1.002, 4.284, 5.717], [5.262, 9.753, 6.788], [1.362, 9.98, 6.596], [8.335, 0.04, 6.32], [10.143, 5.045, 6.211], [8.899, 7.481, 12.439], [5.351, 8.254, 6.165], [3.768, 5.228, 13.483], [6.212, 5.057, 15.198], [2.798, 0.661, 8.424], [2.336, 5.274, 12.654], [7.194, 9.697, 11.733], [-0.051, 7.387, 12.795], [9.176, 7.733, 6.009], [5.084, 4.227, 6.95], [10.095, 8.07, 7.306], [2.203, 3.553, 6.542], [0.196, 9.522, 7.661], [6.27, 3.27, 6.382], [4.989, 9.603, 8.375], [3.11, 9.991, 12.435], [9.394, 0.018, 7.575], [9.006, 1.825, 10.846], [4.69, 3.807, 10.103], [2.123, 1.965, 6.237], [0.652, 0.456, 14.149], [8.609, 9.072, 12.153], [3.531, 5.643, 15.067], [6.756, 10.362, 6.659], [8.835, 9.25, 5.391], [5.591, 5.06, 10.674], [6.885, 0.564, 12.517], [10.26, 2.956, 9.033], [2.582, 0.539, 6.824], [6.294, 7.138, 6.882], [3.523, 8.451, 12.7], [7.734, 7.048, 6.201], [4.908, 7.822, 10.463], [8.25, 4.207, 10.198], [7.003, 3.799, 14.484], [4.385, 3.772, 13.261], [0.183, 9.768, 15.203], [1.002, 1.067, 10.576], [10.331, 5.324, 7.813], [5.412, 2.479, 10.642], [0.94, 5.069, 10.261], [8.755, 2.814, 9.576], [8.131, 3.372, 15.61], [3.7, 4.014, 6.134], [5.821, 8.625, 9.37], [5.69, 3.218, 17.252], [1.574, 7.359, 21.938], [5.071, 0.676, 23.465], [-0.177, 0.989, 21.639], [5.07, 3.483, 23.403], [1.608, 7.165, 19.861], [8.574, 2.109, 21.933], [6.522, 3.042, 19.249], [7.987, 0.221, 15.84], [1.571, 0.676, 23.46], [4.724, 4.962, 16.914], [0.351, 5.716, 17.991], [5.075, 8.736, 23.412], [5.074, 7.36, 21.942], [3.309, 6.182, 17.948], [2.861, 0.868, 17.354], [3.324, 10.024, 23.037], [1.597, 7.722, 15.922], [-0.175, 10.026, 23.035], [1.276, 1.667, 14.985], [3.323, 0.99, 21.645], [8.574, 5.923, 23.463], [5.069, 5.922, 23.465], [6.827, 8.768, 21.46], [3.331, 0.76, 19.283], [-0.177, 6.242, 21.643], [6.787, 1.724, 16.348], [4.946, 9.931, 19.016], [1.572, 5.922, 23.458], [3.323, 6.243, 21.643], [1.57, 3.483, 23.398], [6.823, 6.244, 21.65], [5.302, 0.363, 15.984], [3.317, 3.512, 21.448], [-0.179, 4.772, 23.028], [8.007, 5.816, 17.272], [-0.177, 8.763, 21.457], [4.847, 6.324, 12.836], [1.674, 9.531, 17.046], [3.319, 4.773, 23.029], [5.072, 2.108, 21.936], [8.657, 7.063, 19.768], [0.164, 5.471, 15.42], [6.824, 10.026, 23.041], [5.697, 6.919, 17.093], [1.572, 2.108, 21.929], [6.882, 6.663, 18.834], [1.576, 8.734, 23.407], [8.572, 3.484, 23.402], [-0.182, 3.514, 21.444], [1.881, 5.812, 16.468], [5.4, 9.162, 17.056], [10.152, 1.587, 19.144], [6.899, 1.228, 18.27], [6.821, 3.517, 21.45], [6.823, 0.994, 21.652], [8.575, 8.735, 23.415], [2.231, 9.585, 19.086], [4.939, 2.051, 19.854], [6.821, 4.773, 23.034], [7.247, 6.911, 15.576], [3.388, 7.852, 19.172], [5.22, 7.402, 19.82], [8.578, 0.677, 23.462], [9.048, 9.685, 17.158], [1.585, 1.785, 19.751], [6.129, 8.541, 15.209], [10.352, 3.0, 17.673], [2.848, 3.94, 16.808], [3.332, 8.766, 21.455], [8.464, 2.521, 19.811], [8.574, 7.362, 21.943], [1.766, 10.211, 13.236], [-0.076, 7.546, 14.764], [5.285, 2.163, 12.54], [8.2, 6.911, 13.826], [9.487, 4.566, 16.756], [7.378, 4.135, 12.955], [0.224, 0.501, 17.469], [0.115, 8.459, 17.986], [5.966, 10.221, 14.162], [6.974, 10.156, 19.665], [8.926, 10.407, 19.167], [4.28, 0.437, 13.068], [7.249, 5.083, 11.356], [3.54, 8.631, 17.209], [5.931, 4.94, 18.934], [7.197, 8.806, 18.082], [10.14, 1.031, 13.005], [-0.053, 7.045, 19.117], [6.213, 2.347, 14.436], [1.624, 2.327, 16.751], [8.88, 7.991, 16.056]]}, "run_times": ["melt and quench of 2 cells with the learned potential PET-MAD, 64 runs (165 atoms): 2,443 to 5,454 s each on 4 vCPUs (AMD EPYC, Intel Xeon).", "r²SCAN relaxation, 128 runs (165 atoms): 82 to 1,142 s each on 16 vCPUs (AMD EPYC, Intel Xeon).", "HSE06 single point, 4 runs (165 atoms): 401 to 666 s each on 16 vCPUs (AMD EPYC)."]}